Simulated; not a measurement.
{"formula": "Sc6Rh2Ag", "space_group": "Immm", "property": "orbital make-up of the electronic states", "method": {"name": "r²SCAN, with Löwdin's projections of the states", "program": "our DFT code", "known_error": "In our tests on 61 crystals, our DFT code and VASP agreed within 0.05 eV on a centre and 1 point on a share nine times in ten, but another choice of orbitals often changes a share by 10 to 60% of itself, and typically moves a centre by 0.1 eV, or by 0.3 for an early metal's d and 0.7 for a metal's p."}, "notes": ["Our DFT code projects the states on free atoms' orbitals, made orthogonal by Löwdin's method, and our own script averages over energy, so counts and shares are approximate.", "A shell's centre is the mean energy of the middle 80% of its filled states, over all its element's atoms, and its marks are the means around their 10% and 90% points. Its count includes its share of the bonds, so a formally empty shell has one too.", "Energies are from the Fermi level, and states are counted down to −12 eV, or −17 for Sc 3d. A shell may have gaps between its marks, so its centre is a mean and needn't be a level. Weight in a distant band can pull a mark far out, and the centre too.", "Densities of states are of both spins, and are converged to about 5%, except beside narrow peaks and in dips. Those at the Fermi level are averaged over about 0.1 eV, so beside a steep edge they take in its tail.", "The rest of the states lies in shells that aren't named, such as most elements' outer s, or in no orbital, as between the atoms. Most metals' empty p shells aren't projected on, so their neighbours' counts and shares take in part of that weight.", "The d shell of Sc is wide enough to take in part of the neighbours' states, so its weight in the filled states and at the Fermi level can be too high."], "structure": {"cell": {"a": 8.767, "b": 8.794, "c": 9.658}, "sites": [["Sc", "8l", 0, 0.1988, 0.1708], ["Sc", "8m", 0.3017, 0, 0.2411], ["Sc", "8n", 0.3176, 0.2832, 0], ["Rh", "4e", 0.1664, 0, 0], ["Rh", "4i", 0, 0, 0.364], ["Ag", "2b", 0, 0.5, 0.5], ["Ag", "2d", 0.5, 0, 0.5]], "relaxed_in": "r²SCAN", "starting_structure": "a calculated one from the Alexandria database"}, "values": {"filled_shells": {"Sc 3d": {"electrons_per_atom": 1.8, "centre_eV": -1.55, "lower_mark_eV": -3.8, "upper_mark_eV": -0.2}, "Rh 4d": {"electrons_per_atom": 8.5, "centre_eV": -3.01, "lower_mark_eV": -3.9, "upper_mark_eV": -1.8}, "Ag 4d": {"electrons_per_atom": 9.7, "centre_eV": -5.2, "lower_mark_eV": -5.6, "upper_mark_eV": -4.6}}, "states_at_the_fermi_level_per_eV_per_atom": 1.03, "mean_states_per_eV_per_atom_in_ranges_from_the_fermi_level": {"−1.5 to 0 eV": 0.7, "−0.3 to 0 eV": 0.99, "0 to 0.3 eV": 1.07, "0 to 1.5 eV": 1.26}, "shares_at_the_fermi_level_percent": {"Sc 3d": 75, "Rh 4d": 5, "Ag 4d": 1, "the rest": 20}, "states_at_the_fermi_level_per_eV_per_atom_of_its_element": {"Sc 3d": 1.15, "Rh 4d": 0.22, "Ag 4d": 0.089}}, "ground_state": {"method": "r²SCAN", "program": "our DFT code", "energy_above_hull_meV_per_atom": 43, "magnetic_order": "none"}, "notes_on_the_results": {"notes": ["Within 1.5 eV of the Fermi level the density of states, per eV and atom and averaged over about 0.1 eV, is highest (1.77) at +1.25 eV. Within 1.5 eV of the Fermi level it is lowest (0.43) at the lower end of that range."]}, "run_times": {"this_property": ["Our DFT code, r²SCAN single point with density of states (18 atoms, 6×6×6 k-mesh, 11×11×11 k-mesh for the density of states): 2.1 min on 16 vCPUs (Intel Xeon)."]}}